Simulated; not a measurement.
{"material": "amorphous SiO₂/largely crystalline HfO₂ with an oxide layer of Tb", "family": "dipole layers between amorphous silica and largely crystalline hafnia", "design": {"dopant": "Tb", "codopant": null, "share": 50}, "added_cations_1e14_per_cm2": {"Tb": 7.26}, "method": "Learned potentials made this structure. NEP89 quenched the two films, and PET-MAD relaxed them, and then, with every mass set to 25 u, melted the middle of the stack at 5000 K, held it at 3200 K for 4.5 ps, cooled it to 1400 K in 9 ps and then to 100 K, and relaxed it. r²SCAN in our DFT code at 500 eV (PAW, Γ point, dipole correction) then relaxed it for up to 12 steps, towards 0.12 eV/Å. Atoms tagged 0 stayed where the potentials put them, and those tagged 2 moved as one body. The undoped stacks' and crystalline oxides' values were calculated beforehand in our DFT code, with the same PAW files. A threshold shift is the vacuum step of a blank, which is the same stack with a layer of HfO₂, less this stack's. The learned potential is poor for open 4f shells, so it melted Y in place of Tb, and only the DFT relaxation tells the two apart. There Tb is trivalent, with its 4f electrons held in the core, so their levels are left out of the gap.", "check_against_measurements": "This method missed its check: for six elements, differences between mean shifts were 0.32 V off, where 0.25 was allowed and predicting no change gives 0.44. That supports a large change's direction, and not its size. The other quantities are unchecked. No measured shift was compared for Tb.", "limits": "There is no silicon channel, gate metal or fixed charge, and the layer was put at the interface by hand. The potentials have no explicit long-range electrostatics. PET-MAD's energies favour large dipoles more than r²SCAN's do, so it probably exaggerates differences between layers. The slab's free faces can set its gap. The melt's height is fixed by an assumed volume for each oxide, which the added thickness mostly repeats.", "note": "This is one small glass. Its step scatters from glass to glass by 0.6 to 1.2 V, depending on the layer, so only the mean of many is a prediction. A state's shares are as our DFT code divides it among the atoms, and another division would give other shares.", "caution": "Some of these results are doubtful; see the notes after them.", "zero_of_the_shifts": "The blank only adds HfO₂ to HfO₂, which should shift nothing, yet its vacuum step lies 0.26 ± 0.05 V from that of the stack with no layer, for an unknown cause. So the zero of these shifts is unsure by about that much, and those from the blank were mostly more negative than the measured ones.", "threshold_shift_of_all_cells_V": {"mean": -0.387, "standard_error": 0.08, "cells": 128, "mean_from_the_stack_with_no_layer": -0.123}, "r2SCAN": {"vacuum_step_hafnia_less_silica_eV": -0.95, "slab_gap_eV": 3.854, "highest_filled_state_shares": {"O": 0.96, "Si": 0.0, "Hf": 0.04, "Tb": 0.0}, "lowest_empty_state_shares": {"O": 0.46, "Si": 0.0, "Hf": 0.52, "Tb": 0.02}, "threshold_shift_V": -0.891, "largest_force_left_eV_per_angstrom": 0.075, "dopants": {"Tb": {"effective_coordination_number": 5.02, "oxygen_bond_angstrom": 2.269, "share_of_its_oxygens_on_Si": 0.23, "share_of_its_oxygens_on_Hf": 0.81}}, "Si_O_Si_bridges": 44, "oxygens_on_one_Si": 8, "O_O_bonds": 0}, "structure_from_the_learned_potentials": {"cell_angstrom": [10.5, 10.5, 30.0], "elements": "O Si O Si O O Si Si O Si O Si O O O O Si O O O O Si Si O O O Si O O O O O Si O O O O Si O O O O Si O O Si Si Si O O O Si O O Si O O O O O O Si Si O O O O O Si Si Si Si O Hf O O Hf O O O Hf Hf O O O Hf O Hf O Hf O O Hf O O O O Hf O O O O O Hf Hf O O Hf Hf O O Hf Hf O Hf O O Hf O O O O O O O O Hf O Hf O Hf O O O O O O Hf O O O Hf Hf Hf Tb O Tb Tb O Tb Tb O O O O Tb O O Tb O O O Tb O", "tags": "00111000011111000101011110011001010101110110101111110011011000000000001111222222211212111121222212111111212122222222212111122221112212121111211111111111111111111111", "positions_angstrom": [[10.264, 2.8, 5.732], [2.263, 7.018, 7.276], [2.314, 4.296, 13.215], [1.279, 1.01, 14.662], [5.742, 9.764, 11.313], [3.798, 2.827, 8.521], [10.419, 5.594, 7.772], [8.931, 3.667, 6.241], [3.517, 6.931, 6.273], [5.477, 8.206, 11.799], [5.239, 1.57, 10.371], [3.727, 2.182, 10.026], [6.659, 6.298, 14.553], [8.715, 9.797, 12.65], [2.628, 7.058, 8.857], [5.298, 7.05, 8.097], [6.586, 6.3, 8.689], [8.872, 1.95, 16.551], [7.691, 7.498, 8.754], [8.866, 6.302, 10.771], [1.378, 5.684, 7.093], [0.814, 4.04, 13.775], [9.106, 9.678, 14.255], [9.129, 2.823, 10.352], [5.988, 1.691, 17.271], [4.754, 1.205, 6.58], [3.985, 2.627, 6.917], [7.813, 0.384, 10.347], [10.453, 0.076, 14.445], [5.816, 10.239, 8.55], [1.142, 0.468, 6.362], [4.914, 8.53, 13.286], [9.658, 3.0, 8.802], [5.939, 2.027, 14.056], [2.437, 2.69, 6.368], [7.715, 4.497, 12.114], [10.167, 6.987, 8.548], [7.396, 5.886, 11.34], [3.322, 3.413, 10.973], [9.765, 7.947, 19.772], [7.506, 3.908, 5.454], [0.134, 0.299, 11.056], [6.193, 0.255, 10.072], [3.308, 9.922, 7.672], [10.314, 4.135, 12.478], [5.055, 7.336, 6.51], [9.106, 10.155, 11.125], [9.059, 7.418, 9.617], [6.4, 5.568, 10.105], [8.633, 2.225, 12.918], [9.364, 8.814, 10.275], [3.244, 4.742, 11.947], [1.452, 8.335, 6.768], [1.031, 9.946, 8.769], [2.856, 7.401, 10.42], [2.668, 0.931, 10.281], [5.306, 8.948, 6.286], [2.494, 6.038, 11.238], [6.787, 7.271, 11.955], [5.923, 6.235, 5.644], [10.247, 4.506, 8.954], [1.723, 9.815, 7.347], [6.281, 4.722, 6.216], [6.855, 5.044, 7.705], [4.933, 3.802, 6.288], [8.547, 2.899, 7.624], [9.44, 5.187, 6.551], [0.447, 2.175, 8.217], [0.943, 2.064, 6.647], [4.836, 10.209, 7.245], [1.495, 10.262, 10.284], [8.978, 3.418, 11.895], [2.363, 9.344, 19.271], [7.823, 2.08, 14.703], [0.645, 6.367, 24.482], [0.639, 8.809, 24.544], [9.394, 2.421, 24.121], [2.39, 6.416, 22.523], [4.14, 6.366, 24.48], [2.391, 1.168, 22.539], [2.39, 7.662, 24.112], [6.612, 10.16, 16.915], [4.725, 7.457, 20.192], [9.391, 9.141, 22.73], [5.563, 4.199, 18.663], [5.893, 2.421, 24.121], [4.142, 4.948, 20.916], [6.2, 8.963, 19.869], [1.924, 6.848, 19.617], [4.266, 2.949, 17.661], [5.888, 6.42, 22.523], [4.016, 10.044, 20.95], [0.644, 5.003, 23.005], [2.391, 3.886, 22.724], [7.642, 8.809, 24.546], [0.642, 3.565, 24.54], [7.538, 10.002, 20.964], [9.391, 7.664, 24.114], [0.002, 10.018, 18.184], [7.168, 7.186, 19.798], [7.731, 4.778, 20.734], [4.096, 6.257, 15.522], [3.164, 1.417, 18.6], [9.771, 3.059, 20.635], [4.141, 10.255, 23.022], [9.147, 1.485, 19.544], [9.394, 6.416, 22.527], [0.793, 8.107, 18.336], [7.643, 10.257, 23.024], [5.893, 3.891, 22.726], [7.643, 1.123, 24.498], [2.392, 2.418, 24.122], [0.641, 10.255, 23.022], [9.395, 3.887, 22.722], [7.645, 5.003, 23.003], [0.645, 1.122, 24.498], [4.14, 8.807, 24.542], [9.28, 9.97, 19.911], [4.143, 1.121, 24.497], [4.046, 3.43, 15.85], [7.416, 3.888, 15.514], [10.353, 6.473, 17.645], [0.648, 10.31, 20.924], [5.893, 9.145, 22.734], [7.645, 3.566, 24.536], [5.892, 1.172, 22.539], [5.891, 7.663, 24.112], [0.23, 4.922, 20.868], [9.038, 6.038, 19.354], [9.259, 8.209, 14.825], [4.141, 5.002, 23.005], [2.39, 9.141, 22.731], [7.842, 5.623, 17.833], [9.392, 1.168, 22.541], [5.155, 9.59, 18.266], [7.64, 6.368, 24.476], [7.703, 9.683, 18.521], [2.377, 0.709, 20.338], [1.174, 2.465, 20.207], [2.153, 8.011, 16.847], [4.141, 3.564, 24.538], [5.38, 7.656, 15.108], [2.976, 8.055, 20.749], [5.906, 5.58, 20.158], [2.194, 4.632, 20.017], [6.817, 8.151, 16.405], [8.423, 6.513, 15.854], [4.657, 0.339, 13.634], [4.684, 5.068, 12.536], [7.592, 3.41, 17.692], [2.143, 5.746, 16.336], [2.083, 8.81, 10.839], [4.428, 7.649, 10.73], [9.533, 3.897, 18.843], [2.619, 4.273, 17.971], [3.21, 9.955, 17.19], [7.817, 10.472, 15.033], [0.744, 2.538, 14.421], [5.405, 4.401, 14.461], [0.53, 5.094, 14.971], [1.672, 0.897, 16.259], [2.584, 0.63, 13.803], [0.092, 1.677, 17.689], [4.849, 9.825, 15.619]]}, "structure_after_r2SCAN": {"cell_angstrom": [10.5, 10.5, 30.0], "elements": "O Si O Si O O Si Si O Si O Si O O O O Si O O O O Si Si O O O Si O O O O O Si O O O O Si O O O O Si O O Si Si Si O O O Si O O Si O O O O O O Si Si O O O O O Si Si Si Si O Hf O O Hf O O O Hf Hf O O O Hf O Hf O Hf O O Hf O O O O Hf O O O O O Hf Hf O O Hf Hf O O Hf Hf O Hf O O Hf O O O O O O O O Hf O Hf O Hf O O O O O O Hf O O O Hf Hf Hf Tb O Tb Tb O Tb Tb O O O O Tb O O Tb O O O Tb O", "tags": "00111000011111000101011110011001010101110110101111110011011000000000001111222222211212111121222212111111212122222222212111122221112212121111211111111111111111111111", "positions_angstrom": [[10.264, 2.8, 5.732], [2.263, 7.018, 7.276], [2.293, 4.365, 13.212], [1.24, 0.909, 14.476], [5.713, 9.751, 11.286], [3.798, 2.827, 8.521], [10.419, 5.594, 7.772], [8.931, 3.667, 6.241], [3.517, 6.931, 6.273], [5.459, 8.174, 11.722], [5.206, 1.568, 10.378], [3.698, 2.187, 10.022], [6.592, 6.167, 14.363], [8.659, 9.733, 12.571], [2.628, 7.058, 8.857], [5.298, 7.05, 8.097], [6.586, 6.3, 8.689], [8.873, 1.893, 16.372], [7.691, 7.498, 8.754], [8.886, 6.335, 10.776], [1.378, 5.684, 7.093], [0.776, 3.972, 13.658], [9.055, 9.576, 14.167], [9.08, 2.794, 10.307], [5.939, 1.522, 17.071], [4.754, 1.205, 6.58], [3.985, 2.627, 6.917], [7.787, 0.396, 10.328], [10.392, -0.004, 14.327], [5.816, 10.239, 8.55], [1.142, 0.468, 6.362], [4.827, 8.421, 13.181], [9.658, 3.0, 8.802], [5.923, 1.929, 13.89], [2.437, 2.69, 6.368], [7.74, 4.492, 12.085], [10.167, 6.987, 8.548], [7.418, 5.89, 11.327], [3.239, 3.412, 10.955], [9.699, 7.851, 19.573], [7.506, 3.908, 5.454], [0.116, 0.315, 11.044], [6.173, 0.269, 10.066], [3.308, 9.922, 7.672], [10.35, 4.083, 12.322], [5.055, 7.336, 6.51], [9.089, 10.163, 11.083], [9.062, 7.434, 9.606], [6.426, 5.553, 10.096], [8.644, 2.19, 12.843], [9.374, 8.854, 10.198], [3.198, 4.762, 11.901], [1.452, 8.335, 6.768], [1.031, 9.946, 8.769], [2.833, 7.417, 10.408], [2.651, 0.932, 10.266], [5.306, 8.948, 6.286], [2.446, 6.07, 11.231], [6.796, 7.292, 11.888], [5.923, 6.235, 5.644], [10.247, 4.506, 8.954], [1.723, 9.815, 7.347], [6.281, 4.722, 6.216], [6.855, 5.044, 7.705], [4.933, 3.802, 6.288], [8.547, 2.899, 7.624], [9.44, 5.187, 6.551], [0.447, 2.175, 8.217], [0.943, 2.064, 6.647], [4.836, 10.209, 7.245], [1.479, 10.27, 10.284], [8.97, 3.394, 11.837], [2.224, 9.154, 19.054], [7.788, 1.983, 14.597], [0.526, 6.176, 24.23], [0.521, 8.618, 24.292], [9.276, 2.23, 23.869], [2.272, 6.225, 22.271], [4.021, 6.175, 24.228], [2.273, 0.978, 22.287], [2.272, 7.471, 23.86], [6.516, 9.997, 16.739], [4.606, 7.263, 19.883], [9.272, 8.95, 22.478], [5.419, 4.018, 18.418], [5.775, 2.23, 23.869], [4.055, 4.78, 20.663], [6.077, 8.814, 19.687], [1.827, 6.646, 19.294], [4.169, 2.744, 17.427], [5.77, 6.229, 22.271], [3.911, 9.82, 20.7], [0.525, 4.812, 22.753], [2.273, 3.696, 22.472], [7.524, 8.618, 24.293], [0.523, 3.374, 24.288], [7.424, 9.892, 20.727], [9.273, 7.474, 23.862], [-0.08, 9.942, 17.962], [7.098, 7.06, 19.722], [7.626, 4.561, 20.489], [4.067, 6.064, 15.433], [3.077, 1.226, 18.398], [9.623, 2.936, 20.392], [4.023, 10.064, 22.769], [8.984, 1.396, 19.282], [9.276, 6.226, 22.274], [0.646, 8.006, 18.081], [7.524, 10.066, 22.772], [5.775, 3.7, 22.474], [7.524, 0.932, 24.246], [2.274, 2.227, 23.87], [0.523, 10.064, 22.77], [9.277, 3.696, 22.47], [7.526, 4.812, 22.751], [0.526, 0.93, 24.246], [4.021, 8.616, 24.29], [9.155, 9.872, 19.666], [4.024, 0.93, 24.245], [3.966, 3.172, 15.617], [7.361, 3.792, 15.392], [10.142, 6.387, 17.437], [0.519, 10.16, 20.686], [5.774, 8.954, 22.482], [7.527, 3.375, 24.284], [5.774, 0.982, 22.287], [5.772, 7.472, 23.86], [0.138, 4.765, 20.654], [8.932, 5.947, 19.192], [9.202, 8.099, 14.71], [4.023, 4.812, 22.753], [2.272, 8.95, 22.479], [7.645, 5.506, 17.748], [9.274, 0.976, 22.288], [5.051, 9.432, 18.076], [7.521, 6.177, 24.224], [7.603, 9.492, 18.326], [2.255, 0.514, 20.112], [1.029, 2.277, 19.921], [2.015, 7.878, 16.601], [4.022, 3.373, 24.286], [5.314, 7.481, 14.962], [2.86, 7.828, 20.474], [5.813, 5.425, 19.878], [2.095, 4.42, 19.769], [6.735, 7.983, 16.244], [8.355, 6.339, 15.72], [4.609, 0.238, 13.482], [4.661, 5.071, 12.42], [7.514, 3.248, 17.577], [2.057, 5.624, 16.161], [2.076, 8.823, 10.843], [4.422, 7.634, 10.642], [9.491, 3.813, 18.613], [2.463, 4.023, 17.7], [3.113, 9.8, 16.969], [7.769, 10.364, 14.938], [0.761, 2.444, 14.209], [5.355, 4.244, 14.315], [0.368, 4.96, 14.868], [1.659, 0.821, 16.059], [2.503, 0.473, 13.583], [0.117, 1.653, 17.523], [4.786, 9.692, 15.446]]}, "notes_on_the_results": {"known_limit": "Where our DFT code holds a lanthanide's 4f shell in the core, it uses pslibrary's PAW files with an added f projector. That projector was set by agreement with VASP, so a repeat in VASP isn't wholly independent. "}, "run_times": ["melt and quench of 2 cells with the learned potential PET-MAD, 64 runs (164 atoms): 2,140 to 5,360 s each on 4 vCPUs (AMD EPYC, Intel Xeon).", "r²SCAN relaxation in our DFT code, 128 runs (164 atoms): 125 to 1,209 s each on 16 vCPUs (AMD EPYC, Intel Xeon).", "HSE06 single point in our DFT code, 4 runs (164 atoms): 485 to 1,834 s each on 16 vCPUs (AMD EPYC, Intel Xeon)."]}